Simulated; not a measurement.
{"material": "amorphous Si₀.₈Zr₀.₂O₁.₄₅N₀.₃₆ on GaN", "family": "amorphous insulators on GaN and silicon carbide", "design": {"channel": "GaN", "host": "Si", "guest": "Zr", "share": 0.2, "nitrogen": 0.2}, "what": "one periodic stack of amorphous Si₀.₈Zr₀.₂O₁.₄₅N₀.₃₆ and GaN(0001), with two interfaces", "formula": "Ga120Zr9H18N138O72Si36", "method": "Quenched from the melt with the learned potential PET-MAD, and partly relaxed in r²SCAN with the channel's inner planes held. The barriers use this stack's line-up, HSE06 edges for the channel, and dielectric-dependent PBE0 edges for the vibrating glass. The channel is two mirrored halves, whose backs are capped with hydrogen and face each other across a gap.", "check_against_measurements": {"summary": "Barriers for holes were compared with 18 photoemission values from three groups, mostly of simple oxides on GaN. A change of insulator within one group's values was 0.63 eV off, against 1.03 eV for predicting no change, but among the metal oxides alone it was hardly better than predicting no change. Barriers for electrons failed the same check (1.6 eV off, no better than no change), and oxynitrides, the interface's own dipole and the other properties are unchecked.", "properties": {"barrier for holes": {"bar": "missed, with an error in a change of 0.63 eV, where 0.5 was allowed and predicting no change gives 1.03", "least_change_taken_as_resolved": "0.65 eV"}}, "failed": {"barrier for electrons": "an error in a change of 1.63 eV, against a bar of 0.50 and 1.60 for predicting no change"}}, "known_limit": "Against 12 measured cases on GaN and SiC, ten of this method's conduction edges were within about 0.8 eV, as often high as low. MgO's was about 3 eV too low, and that of an oxide of Al and Ti 1.5 eV too high. So a change in the barrier for electrons between insulators was no better than predicting none.", "caveats": ["By our own rule, a cell is partly crystallised if its cations' strongest Bragg peak is over half a perfect crystal's. Glassy ones have 0.15 to 0.4 of it, and some lie between.", "The hybrid's gaps of these glasses can miss those of real films by about 2 eV either way. Silica's is 9.9 eV against a measured 8.9 (Afanas'ev and Stesmans, 2000), and MgO's barriers on GaN are 2.3 eV for holes and 0.1 for electrons, against a measured 1.2 and 2.8 (Supardan and colleagues, 2019)."], "against_photoemission": "This very pair wasn't compared. In the check's SiO₂ on GaN, the barrier for holes is within 0.1 eV of the median of 2 series of measurements (whose values span 1.2 eV). Nitrogen moves the valence edge, and this design may miss by another amount.", "quench_ps": 13.8, "partly_crystallised": false, "strongest_bragg_peak_of_the_cations": 0.223, "barriers_ev": {"electrons": 3.219, "holes": 0.401}, "r2scan_gap_at_one_k_point_ev": 0.416, "largest_force_left_ev_angstrom": 0.2, "structure_from_learned_potential": {"lattice_angstrom": [[9.567, 5.524, 0.0], [-9.567, 5.524, 0.0], [0.0, 0.0, 47.975]], "sites_fractional": [["Ga", 0.0119, 0.5243, 0.585], ["Ga", 0.1584, 0.8224, 0.5836], ["Ga", 0.9979, 0.0073, 0.5811], ["Ga", 0.1724, 0.3461, 0.5911], ["Ga", 0.3397, 0.6671, 0.5806], ["Ga", 0.3354, 0.1693, 0.585], ["Ga", 0.5046, 0.5048, 0.5842], ["Ga", 0.6673, 0.8354, 0.577], ["Ga", 0.4915, 0.998, 0.585], ["Ga", 0.6746, 0.3341, 0.5841], ["Ga", 0.8302, 0.6684, 0.5819], ["Ga", 0.8335, 0.1786, 0.5862], ["N", 0.1771, 0.6717, 0.5676], ["N", 0.3246, 0.9969, 0.5714], ["N", 0.1672, 0.1759, 0.5746], ["N", 0.3348, 0.4965, 0.5712], ["N", 0.5041, 0.8406, 0.5701], ["N", 0.5058, 0.3362, 0.5724], ["N", 0.6678, 0.6706, 0.5688], ["N", 0.8326, 0.0045, 0.5702], ["N", 0.6613, 0.1594, 0.5711], ["N", 0.8378, 0.5047, 0.5704], ["N", 0.9998, 0.8401, 0.5715], ["N", 0.0066, 0.3484, 0.5747], ["Ga", 0.1668, 0.6665, 0.5286], ["Ga", 0.3321, 0.9992, 0.5307], ["Ga", 0.1683, 0.1701, 0.5313], ["Ga", 0.3327, 0.4981, 0.5307], ["Ga", 0.4991, 0.8348, 0.5292], ["Ga", 0.5015, 0.334, 0.531], ["Ga", 0.6663, 0.6656, 0.5287], ["Ga", 0.834, 0.0019, 0.5292], ["Ga", 0.6661, 0.1652, 0.5306], ["Ga", 0.8343, 0.4996, 0.5301], ["Ga", 0.0004, 0.8339, 0.53], ["Ga", 0.0026, 0.3367, 0.5324], ["N", 0.0, 0.5, 0.5174], ["N", 0.1667, 0.8333, 0.5174], ["N", 0.0, 0.0, 0.5174], ["N", 0.1667, 0.3333, 0.5174], ["N", 0.3333, 0.6667, 0.5174], ["N", 0.3333, 0.1667, 0.5174], ["N", 0.5, 0.5, 0.5174], ["N", 0.6667, 0.8333, 0.5174], ["N", 0.5, 0.0, 0.5174], ["N", 0.6667, 0.3333, 0.5174], ["N", 0.8333, 0.6667, 0.5174], ["N", 0.8333, 0.1667, 0.5174], ["Ga", 0.0, 0.5, 0.4766], ["Ga", 0.1667, 0.8333, 0.4766], ["Ga", 0.0, 0.0, 0.4766], ["Ga", 0.1667, 0.3333, 0.4766], ["Ga", 0.3333, 0.6667, 0.4766], ["Ga", 0.3333, 0.1667, 0.4766], ["Ga", 0.5, 0.5, 0.4766], ["Ga", 0.6667, 0.8333, 0.4766], ["Ga", 0.5, 0.0, 0.4766], ["Ga", 0.6667, 0.3333, 0.4766], ["Ga", 0.8333, 0.6667, 0.4766], ["Ga", 0.8333, 0.1667, 0.4766], ["N", 0.1667, 0.6667, 0.4632], ["N", 0.3333, 1.0, 0.4632], ["N", 0.1667, 0.1667, 0.4632], ["N", 0.3333, 0.5, 0.4632], ["N", 0.5, 0.8333, 0.4632], ["N", 0.5, 0.3333, 0.4632], ["N", 0.6667, 0.6667, 0.4632], ["N", 0.8333, 1.0, 0.4632], ["N", 0.6667, 0.1667, 0.4632], ["N", 0.8333, 0.5, 0.4632], ["N", 0.0, 0.8333, 0.4632], ["N", 1.0, 0.3333, 0.4632], ["Ga", 0.1667, 0.6667, 0.4224], ["Ga", 0.3333, 1.0, 0.4224], ["Ga", 0.1667, 0.1667, 0.4224], ["Ga", 0.3333, 0.5, 0.4224], ["Ga", 0.5, 0.8333, 0.4224], ["Ga", 0.5, 0.3333, 0.4224], ["Ga", 0.6667, 0.6667, 0.4224], ["Ga", 0.8333, 1.0, 0.4224], ["Ga", 0.6667, 0.1667, 0.4224], ["Ga", 0.8333, 0.5, 0.4224], ["Ga", 0.0, 0.8333, 0.4224], ["Ga", 1.0, 0.3333, 0.4224], ["N", 0.0, 0.5, 0.4091], ["N", 0.1667, 0.8333, 0.4091], ["N", 0.0, 0.0, 0.4091], ["N", 0.1667, 0.3333, 0.4091], ["N", 0.3333, 0.6667, 0.4091], ["N", 0.3333, 0.1667, 0.4091], ["N", 0.5, 0.5, 0.4091], ["N", 0.6667, 0.8333, 0.4091], ["N", 0.5, 0.0, 0.4091], ["N", 0.6667, 0.3333, 0.4091], ["N", 0.8333, 0.6667, 0.4091], ["N", 0.8333, 0.1667, 0.4091], ["Ga", 0.0, 0.5, 0.3683], ["Ga", 0.1667, 0.8333, 0.3683], ["Ga", 0.0, 0.0, 0.3683], ["Ga", 0.1667, 0.3333, 0.3683], ["Ga", 0.3333, 0.6667, 0.3683], ["Ga", 0.3333, 0.1667, 0.3683], ["Ga", 0.5, 0.5, 0.3683], ["Ga", 0.6667, 0.8333, 0.3683], ["Ga", 0.5, 0.0, 0.3683], ["Ga", 0.6667, 0.3333, 0.3683], ["Ga", 0.8333, 0.6667, 0.3683], ["Ga", 0.8333, 0.1667, 0.3683], ["N", 0.1667, 0.6667, 0.3549], ["N", 0.3333, 1.0, 0.3549], ["N", 0.1667, 0.1667, 0.3549], ["N", 0.3333, 0.5, 0.3549], ["N", 0.5, 0.8333, 0.3549], ["N", 0.5, 0.3333, 0.3549], ["N", 0.6667, 0.6667, 0.3549], ["N", 0.8333, 1.0, 0.3549], ["N", 0.6667, 0.1667, 0.3549], ["N", 0.8333, 0.5, 0.3549], ["N", 0.0, 0.8333, 0.3549], ["N", 1.0, 0.3333, 0.3549], ["H", 0.3333, 1.0, 0.3337], ["H", 0.1667, 0.1667, 0.3337], ["H", 0.3333, 0.5, 0.3337], ["H", 0.5, 0.8333, 0.3337], ["H", 0.6667, 0.6667, 0.3337], ["H", 0.6667, 0.1667, 0.3337], ["H", 0.8333, 0.5, 0.3337], ["H", 0.0, 0.8333, 0.3337], ["H", 1.0, 0.3333, 0.3337], ["Ga", 0.9997, 0.5006, 0.999], ["Ga", 0.1635, 0.8338, 0.0042], ["Ga", 0.9977, 0.0126, 0.0009], ["Ga", 0.1519, 0.315, 0.0017], ["Ga", 0.3305, 0.6689, 0.9983], ["Ga", 0.3354, 0.163, 0.003], ["Ga", 0.4896, 0.4952, 1.0], ["Ga", 0.6768, 0.8384, 0.9994], ["Ga", 0.4997, 0.9968, 0.9995], ["Ga", 0.6664, 0.3349, 0.002], ["Ga", 0.8309, 0.6661, 0.9975], ["Ga", 0.8286, 0.166, 0.9978], ["N", 0.1646, 0.6679, 0.0135], ["N", 0.332, 0.9948, 0.0145], ["N", 0.1726, 0.1641, 0.0162], ["N", 0.3217, 0.4943, 0.0108], ["N", 0.5038, 0.8294, 0.0125], ["N", 0.4996, 0.3365, 0.0143], ["N", 0.6608, 0.6612, 0.0115], ["N", 0.8322, 0.0064, 0.0152], ["N", 0.6614, 0.166, 0.0133], ["N", 0.8333, 0.5036, 0.0131], ["N", 0.9968, 0.8385, 0.0114], ["N", 0.9951, 0.3321, 0.0131], ["Ga", 0.1664, 0.6657, 0.0544], ["Ga", 0.3343, 0.9997, 0.0551], ["Ga", 0.1675, 0.1663, 0.0557], ["Ga", 0.3318, 0.4995, 0.0535], ["Ga", 0.5012, 0.833, 0.0534], ["Ga", 0.5006, 0.3344, 0.0548], ["Ga", 0.666, 0.6661, 0.0533], ["Ga", 0.8328, 0.0014, 0.0547], ["Ga", 0.6664, 0.1661, 0.0539], ["Ga", 0.8337, 0.5009, 0.0538], ["Ga", 0.9986, 0.8342, 0.054], ["Ga", 0.9982, 0.3326, 0.0538], ["N", 0.0, 0.5, 0.0675], ["N", 0.1667, 0.8333, 0.0675], ["N", 0.0, 0.0, 0.0675], ["N", 0.1667, 0.3333, 0.0675], ["N", 0.3333, 0.6667, 0.0675], ["N", 0.3333, 0.1667, 0.0675], ["N", 0.5, 0.5, 0.0675], ["N", 0.6667, 0.8333, 0.0675], ["N", 0.5, 0.0, 0.0675], ["N", 0.6667, 0.3333, 0.0675], ["N", 0.8333, 0.6667, 0.0675], ["N", 0.8333, 0.1667, 0.0675], ["Ga", 0.0, 0.5, 0.1083], ["Ga", 0.1667, 0.8333, 0.1083], ["Ga", 0.0, 0.0, 0.1083], ["Ga", 0.1667, 0.3333, 0.1083], ["Ga", 0.3333, 0.6667, 0.1083], ["Ga", 0.3333, 0.1667, 0.1083], ["Ga", 0.5, 0.5, 0.1083], ["Ga", 0.6667, 0.8333, 0.1083], ["Ga", 0.5, 0.0, 0.1083], ["Ga", 0.6667, 0.3333, 0.1083], ["Ga", 0.8333, 0.6667, 0.1083], ["Ga", 0.8333, 0.1667, 0.1083], ["N", 0.1667, 0.6667, 0.1216], ["N", 0.3333, 1.0, 0.1216], ["N", 0.1667, 0.1667, 0.1216], ["N", 0.3333, 0.5, 0.1216], ["N", 0.5, 0.8333, 0.1216], ["N", 0.5, 0.3333, 0.1216], ["N", 0.6667, 0.6667, 0.1216], ["N", 0.8333, 1.0, 0.1216], ["N", 0.6667, 0.1667, 0.1216], ["N", 0.8333, 0.5, 0.1216], ["N", 0.0, 0.8333, 0.1216], ["N", 1.0, 0.3333, 0.1216], ["Ga", 0.1667, 0.6667, 0.1624], ["Ga", 0.3333, 1.0, 0.1624], ["Ga", 0.1667, 0.1667, 0.1624], ["Ga", 0.3333, 0.5, 0.1624], ["Ga", 0.5, 0.8333, 0.1624], ["Ga", 0.5, 0.3333, 0.1624], ["Ga", 0.6667, 0.6667, 0.1624], ["Ga", 0.8333, 1.0, 0.1624], ["Ga", 0.6667, 0.1667, 0.1624], ["Ga", 0.8333, 0.5, 0.1624], ["Ga", 0.0, 0.8333, 0.1624], ["Ga", 1.0, 0.3333, 0.1624], ["N", 0.0, 0.5, 0.1757], ["N", 0.1667, 0.8333, 0.1757], ["N", 0.0, 0.0, 0.1757], ["N", 0.1667, 0.3333, 0.1757], ["N", 0.3333, 0.6667, 0.1757], ["N", 0.3333, 0.1667, 0.1757], ["N", 0.5, 0.5, 0.1757], ["N", 0.6667, 0.8333, 0.1757], ["N", 0.5, 0.0, 0.1757], ["N", 0.6667, 0.3333, 0.1757], ["N", 0.8333, 0.6667, 0.1757], ["N", 0.8333, 0.1667, 0.1757], ["Ga", 0.0, 0.5, 0.2165], ["Ga", 0.1667, 0.8333, 0.2165], ["Ga", 0.0, 0.0, 0.2165], ["Ga", 0.1667, 0.3333, 0.2165], ["Ga", 0.3333, 0.6667, 0.2165], ["Ga", 0.3333, 0.1667, 0.2165], ["Ga", 0.5, 0.5, 0.2165], ["Ga", 0.6667, 0.8333, 0.2165], ["Ga", 0.5, 0.0, 0.2165], ["Ga", 0.6667, 0.3333, 0.2165], ["Ga", 0.8333, 0.6667, 0.2165], ["Ga", 0.8333, 0.1667, 0.2165], ["N", 0.1667, 0.6667, 0.2299], ["N", 0.3333, 1.0, 0.2299], ["N", 0.1667, 0.1667, 0.2299], ["N", 0.3333, 0.5, 0.2299], ["N", 0.5, 0.8333, 0.2299], ["N", 0.5, 0.3333, 0.2299], ["N", 0.6667, 0.6667, 0.2299], ["N", 0.8333, 1.0, 0.2299], ["N", 0.6667, 0.1667, 0.2299], ["N", 0.8333, 0.5, 0.2299], ["N", 0.0, 0.8333, 0.2299], ["N", 1.0, 0.3333, 0.2299], ["H", 0.3333, 1.0, 0.2511], ["H", 0.1667, 0.1667, 0.2511], ["H", 0.3333, 0.5, 0.2511], ["H", 0.5, 0.8333, 0.2511], ["H", 0.6667, 0.6667, 0.2511], ["H", 0.6667, 0.1667, 0.2511], ["H", 0.8333, 0.5, 0.2511], ["H", 0.0, 0.8333, 0.2511], ["H", 1.0, 0.3333, 0.2511], ["Si", 0.3539, 0.7069, 0.6944], ["Si", 0.2521, 0.036, 0.749], ["Si", 0.2294, 0.9299, 0.8084], ["O", 0.7732, 0.9301, 0.8685], ["N", 0.3122, 0.8347, 0.8025], ["O", 0.3657, 0.6952, 0.6176], ["O", 0.281, 0.1873, 0.7381], ["O", 0.8411, 0.5636, 0.9047], ["O", 0.98, 0.6182, 0.8567], ["O", 0.9898, 0.503, 0.962], ["N", 0.8266, 0.2976, 0.9127], ["O", 0.6296, 0.4143, 0.6467], ["N", 0.6173, 0.0539, 0.7062], ["Si", 0.8039, 0.1539, 0.928], ["Si", 0.2471, 0.5414, 0.7499], ["Si", 0.1397, 0.9171, 0.9218], ["Si", 0.0661, 0.5399, 0.8525], ["O", 0.9837, 0.3667, 0.8499], ["O", 0.2215, 0.9302, 0.6522], ["O", 0.3573, 0.4978, 0.9057], ["Zr", 0.3444, 0.5504, 0.8664], ["N", 0.4553, 0.4923, 0.6705], ["Si", 0.5732, 0.6443, 0.6915], ["O", 0.2318, 0.3885, 0.8402], ["Si", 0.8472, 0.82, 0.9445], ["O", 0.8435, 0.6834, 0.9589], ["O", 0.018, 0.9404, 0.6943], ["O", 0.3556, 0.1714, 0.6226], ["Si", 0.7202, 0.6323, 0.7612], ["O", 0.8225, 0.7222, 0.8669], ["O", 0.3083, 0.6602, 0.7255], ["O", 0.2044, 0.8513, 0.9446], ["O", 0.5279, 0.0873, 0.8169], ["N", 0.5252, 0.7696, 0.6901], ["Si", 0.6017, 0.5442, 0.648], ["Si", 0.8707, 0.847, 0.6722], ["Zr", 0.5987, 0.8791, 0.8482], ["O", 0.2244, 0.3888, 0.629], ["O", 0.2544, 0.0561, 0.905], ["O", 0.7438, 0.3049, 0.6169], ["O", 0.6702, 0.0103, 0.9151], ["Si", 0.042, 0.2806, 0.6946], ["N", 0.5098, 0.9832, 0.8674], ["O", 0.0422, 0.1618, 0.9733], ["O", 0.7833, 0.0402, 0.7475], ["O", 0.9013, 0.1475, 0.6177], ["Si", 0.0018, 0.5145, 0.7189], ["O", 0.2821, 0.9955, 0.8391], ["N", 0.7093, 0.6833, 0.6695], ["O", 0.7256, 0.2675, 0.6724], ["O", 0.3981, 0.8396, 0.9144], ["Si", 0.2941, 0.6765, 0.8078], ["Zr", 0.9191, 0.9645, 0.7299], ["O", 0.8181, 0.6512, 0.6193], ["N", 0.0253, 0.9558, 0.9394], ["O", 0.4161, 0.696, 0.831], ["O", 0.844, 0.4836, 0.7216], ["O", 0.1999, 0.2604, 0.9315], ["O", 0.2701, 0.5868, 0.6685], ["O", 0.5426, 0.5677, 0.6193], ["O", 0.3228, 0.6179, 0.7787], ["N", 0.0668, 0.4754, 0.7485], ["Si", 0.0934, 0.3791, 0.825], ["O", 0.2861, 0.4249, 0.7415], ["O", 0.6573, 0.4652, 0.7565], ["N", 0.7982, 0.9282, 0.6942], ["O", 0.0145, 0.4102, 0.6961], ["O", 0.5663, 0.6964, 0.8722], ["O", 0.9029, 0.5084, 0.6512], ["Si", 0.9432, 0.659, 0.638], ["Si", 0.3554, 0.3876, 0.9265], ["Zr", 0.1557, 0.866, 0.6965], ["O", 0.5081, 0.1169, 0.9145], ["O", 0.617, 0.6648, 0.78], ["Si", 0.5852, 0.1821, 0.6918], ["O", 0.0661, 0.8736, 0.8064], ["Zr", 0.9442, 0.2705, 0.7604], ["O", 0.4643, 0.9605, 0.9631], ["O", 0.5434, 0.5632, 0.7207], ["N", 0.5618, 0.2873, 0.7142], ["N", 0.4617, 0.3222, 0.9172], ["Si", 0.6567, 0.9424, 0.687], ["O", 0.0245, 0.2799, 0.798], ["O", 0.7603, 0.7795, 0.9156], ["N", 0.5411, 0.963, 0.7644], ["O", 0.8903, 0.9358, 0.7778], ["O", 0.776, 0.8776, 0.9662], ["O", 0.6477, 0.359, 0.9625], ["O", 0.0586, 0.8076, 0.8969], ["Si", 0.9257, 0.6777, 0.8818], ["O", 0.897, 0.9427, 0.6431], ["O", 0.0126, 0.2012, 0.7247], ["Si", 0.8578, 0.0676, 0.6471], ["Zr", 0.6731, 0.8651, 0.7765], ["O", 0.9324, 0.1235, 0.922], ["Si", 0.9766, 0.8489, 0.7781], ["Si", 0.75, 0.3717, 0.6473], ["O", 0.2083, 0.3364, 0.6856], ["Si", 0.0524, 0.1257, 0.9404], ["N", 0.1362, 0.5537, 0.8193], ["Si", 0.4483, 0.9907, 0.7884], ["Si", 0.3441, 0.8295, 0.9464], ["O", 0.3205, 0.8215, 0.6817], ["Si", 0.4487, 0.0692, 0.8474], ["O", 0.3074, 0.9813, 0.7227], ["Si", 0.3685, 0.0607, 0.6418], ["O", 0.4601, 0.1991, 0.8663], ["O", 0.3108, 0.6844, 0.9609], ["N", 0.3266, 0.0429, 0.7807], ["N", 0.0758, 0.9184, 0.7488], ["O", 0.4443, 0.4347, 0.959], ["Si", 0.6984, 0.3701, 0.7367], ["O", 0.8679, 0.6819, 0.7776], ["O", 0.4247, 0.9684, 0.623], ["Zr", 0.273, 0.7617, 0.6404], ["N", 0.0832, 0.6885, 0.6165], ["O", 0.9565, 0.1865, 0.669], ["O", 0.9686, 0.7649, 0.6631], ["Zr", 0.3919, 0.3598, 0.7167], ["Si", 0.4167, 0.1739, 0.8992], ["Si", 0.4905, 0.3072, 0.9519], ["O", 0.0823, 0.6717, 0.7073], ["O", 0.4589, 0.126, 0.6692], ["O", 0.6905, 0.0016, 0.6542], ["Si", 0.2909, 0.4497, 0.6591], ["O", 0.7846, 0.1633, 0.9617], ["N", 0.7462, 0.2536, 0.7511], ["Si", 0.5257, 0.9885, 0.9031], ["O", 0.6845, 0.9426, 0.8121], ["O", 0.1966, 0.593, 0.8743], ["Zr", 0.8357, 0.4429, 0.9353], ["Si", 0.6557, 0.0793, 0.7415], ["O", 0.3697, 0.1676, 0.9656], ["O", 0.772, 0.7582, 0.7374], ["Si", 0.7342, 0.7824, 0.8826]]}, "structure_after_r2scan": {"lattice_angstrom": [[9.567, 5.524, 0.0], [-9.567, 5.524, 0.0], [0.0, 0.0, 47.975]], "sites_fractional": [["Ga", 0.0158, 0.5246, 0.5854], ["Ga", 0.1588, 0.8231, 0.5841], ["Ga", 0.9891, 0.0143, 0.5889], ["Ga", 0.1787, 0.3454, 0.5916], ["Ga", 0.3397, 0.6669, 0.5808], ["Ga", 0.3348, 0.1671, 0.5856], ["Ga", 0.5068, 0.5041, 0.585], ["Ga", 0.6674, 0.8352, 0.5774], ["Ga", 0.4937, 0.9971, 0.5847], ["Ga", 0.6782, 0.3321, 0.5843], ["Ga", 0.8329, 0.6701, 0.5829], ["Ga", 0.837, 0.1781, 0.5887], ["N", 0.1785, 0.6725, 0.5674], ["N", 0.3265, 0.9965, 0.5715], ["N", 0.1663, 0.1729, 0.5754], ["N", 0.3382, 0.4974, 0.5714], ["N", 0.5035, 0.839, 0.5698], ["N", 0.5077, 0.3349, 0.5729], ["N", 0.6693, 0.6699, 0.5694], ["N", 0.8302, 0.0035, 0.57], ["N", 0.6642, 0.1586, 0.5712], ["N", 0.8401, 0.5051, 0.5709], ["N", 0.9999, 0.8446, 0.5733], ["N", 0.0098, 0.3476, 0.5757], ["Ga", 0.1671, 0.6669, 0.5287], ["Ga", 0.332, 0.9991, 0.531], ["Ga", 0.166, 0.168, 0.5327], ["Ga", 0.3328, 0.4977, 0.531], ["Ga", 0.4995, 0.8348, 0.5293], ["Ga", 0.5015, 0.3335, 0.5315], ["Ga", 0.6669, 0.6657, 0.5293], ["Ga", 0.8349, 0.002, 0.53], ["Ga", 0.6668, 0.1647, 0.5309], ["Ga", 0.8346, 0.5001, 0.5306], ["Ga", 0.0006, 0.8364, 0.5317], ["Ga", 0.0027, 0.3362, 0.533], ["N", 0.0, 0.5, 0.5174], ["N", 0.1667, 0.8333, 0.5174], ["N", 0.0, 0.0, 0.5174], ["N", 0.1667, 0.3333, 0.5174], ["N", 0.3333, 0.6667, 0.5174], ["N", 0.3333, 0.1667, 0.5174], ["N", 0.5, 0.5, 0.5174], ["N", 0.6667, 0.8333, 0.5174], ["N", 0.5, 0.0, 0.5174], ["N", 0.6667, 0.3333, 0.5174], ["N", 0.8333, 0.6667, 0.5174], ["N", 0.8333, 0.1667, 0.5174], ["Ga", 0.0, 0.5, 0.4766], ["Ga", 0.1667, 0.8333, 0.4766], ["Ga", 0.0, 0.0, 0.4766], ["Ga", 0.1667, 0.3333, 0.4766], ["Ga", 0.3333, 0.6667, 0.4766], ["Ga", 0.3333, 0.1667, 0.4766], ["Ga", 0.5, 0.5, 0.4766], ["Ga", 0.6667, 0.8333, 0.4766], ["Ga", 0.5, 0.0, 0.4766], ["Ga", 0.6667, 0.3333, 0.4766], ["Ga", 0.8333, 0.6667, 0.4766], ["Ga", 0.8333, 0.1667, 0.4766], ["N", 0.1667, 0.6667, 0.4632], ["N", 0.3333, 1.0, 0.4632], ["N", 0.1667, 0.1667, 0.4632], ["N", 0.3333, 0.5, 0.4632], ["N", 0.5, 0.8333, 0.4632], ["N", 0.5, 0.3333, 0.4632], ["N", 0.6667, 0.6667, 0.4632], ["N", 0.8333, 1.0, 0.4632], ["N", 0.6667, 0.1667, 0.4632], ["N", 0.8333, 0.5, 0.4632], ["N", 0.0, 0.8333, 0.4632], ["N", 1.0, 0.3333, 0.4632], ["Ga", 0.1667, 0.6667, 0.4224], ["Ga", 0.3333, 1.0, 0.4224], ["Ga", 0.1667, 0.1667, 0.4224], ["Ga", 0.3333, 0.5, 0.4224], ["Ga", 0.5, 0.8333, 0.4224], ["Ga", 0.5, 0.3333, 0.4224], ["Ga", 0.6667, 0.6667, 0.4224], ["Ga", 0.8333, 1.0, 0.4224], ["Ga", 0.6667, 0.1667, 0.4224], ["Ga", 0.8333, 0.5, 0.4224], ["Ga", 0.0, 0.8333, 0.4224], ["Ga", 1.0, 0.3333, 0.4224], ["N", 0.0, 0.5, 0.4091], ["N", 0.1667, 0.8333, 0.4091], ["N", 0.0, 0.0, 0.4091], ["N", 0.1667, 0.3333, 0.4091], ["N", 0.3333, 0.6667, 0.4091], ["N", 0.3333, 0.1667, 0.4091], ["N", 0.5, 0.5, 0.4091], ["N", 0.6667, 0.8333, 0.4091], ["N", 0.5, 0.0, 0.4091], ["N", 0.6667, 0.3333, 0.4091], ["N", 0.8333, 0.6667, 0.4091], ["N", 0.8333, 0.1667, 0.4091], ["Ga", 0.0, 0.5, 0.3683], ["Ga", 0.1667, 0.8333, 0.3683], ["Ga", 0.0, 0.0, 0.3683], ["Ga", 0.1667, 0.3333, 0.3683], ["Ga", 0.3333, 0.6667, 0.3683], ["Ga", 0.3333, 0.1667, 0.3683], ["Ga", 0.5, 0.5, 0.3683], ["Ga", 0.6667, 0.8333, 0.3683], ["Ga", 0.5, 0.0, 0.3683], ["Ga", 0.6667, 0.3333, 0.3683], ["Ga", 0.8333, 0.6667, 0.3683], ["Ga", 0.8333, 0.1667, 0.3683], ["N", 0.1667, 0.6667, 0.3549], ["N", 0.3333, 1.0, 0.3549], ["N", 0.1667, 0.1667, 0.3549], ["N", 0.3333, 0.5, 0.3549], ["N", 0.5, 0.8333, 0.3549], ["N", 0.5, 0.3333, 0.3549], ["N", 0.6667, 0.6667, 0.3549], ["N", 0.8333, 1.0, 0.3549], ["N", 0.6667, 0.1667, 0.3549], ["N", 0.8333, 0.5, 0.3549], ["N", 0.0, 0.8333, 0.3549], ["N", 1.0, 0.3333, 0.3549], ["H", 0.3333, 1.0, 0.3337], ["H", 0.1667, 0.1667, 0.3337], ["H", 0.3333, 0.5, 0.3337], ["H", 0.5, 0.8333, 0.3337], ["H", 0.6667, 0.6667, 0.3337], ["H", 0.6667, 0.1667, 0.3337], ["H", 0.8333, 0.5, 0.3337], ["H", 0.0, 0.8333, 0.3337], ["H", 1.0, 0.3333, 0.3337], ["Ga", 0.9983, 0.4974, 0.9983], ["Ga", 0.1648, 0.8328, 0.9993], ["Ga", 0.9976, 0.0095, 0.0008], ["Ga", 0.1508, 0.3123, 0.0014], ["Ga", 0.3296, 0.6646, 0.9996], ["Ga", 0.3336, 0.1589, 0.0035], ["Ga", 0.4887, 0.4914, 0.9998], ["Ga", 0.675, 0.8353, 0.9998], ["Ga", 0.4992, 0.9943, 0.0003], ["Ga", 0.6652, 0.3322, 0.0017], ["Ga", 0.8302, 0.6632, 0.9978], ["Ga", 0.8271, 0.1623, 0.9982], ["N", 0.1625, 0.6666, 0.0129], ["N", 0.3301, 0.9906, 0.0144], ["N", 0.1717, 0.1621, 0.0163], ["N", 0.3218, 0.4906, 0.0112], ["N", 0.5032, 0.8267, 0.0132], ["N", 0.4986, 0.3335, 0.0142], ["N", 0.6596, 0.6579, 0.0118], ["N", 0.8322, 0.0031, 0.0152], ["N", 0.6609, 0.1644, 0.0136], ["N", 0.8318, 0.5003, 0.0131], ["N", 0.9983, 0.8362, 0.0109], ["N", 0.9943, 0.3293, 0.0131], ["Ga", 0.1656, 0.6667, 0.0536], ["Ga", 0.3328, 0.9979, 0.0546], ["Ga", 0.1672, 0.1661, 0.0556], ["Ga", 0.3316, 0.4988, 0.0535], ["Ga", 0.5012, 0.8326, 0.0536], ["Ga", 0.5004, 0.334, 0.0546], ["Ga", 0.6659, 0.6656, 0.0532], ["Ga", 0.833, 0.0011, 0.0547], ["Ga", 0.6662, 0.1661, 0.0539], ["Ga", 0.8336, 0.5006, 0.0536], ["Ga", 0.0002, 0.8341, 0.0532], ["Ga", 0.9982, 0.3326, 0.0536], ["N", 0.0, 0.5, 0.0675], ["N", 0.1667, 0.8333, 0.0675], ["N", 0.0, 0.0, 0.0675], ["N", 0.1667, 0.3333, 0.0675], ["N", 0.3333, 0.6667, 0.0675], ["N", 0.3333, 0.1667, 0.0675], ["N", 0.5, 0.5, 0.0675], ["N", 0.6667, 0.8333, 0.0675], ["N", 0.5, 0.0, 0.0675], ["N", 0.6667, 0.3333, 0.0675], ["N", 0.8333, 0.6667, 0.0675], ["N", 0.8333, 0.1667, 0.0675], ["Ga", 0.0, 0.5, 0.1083], ["Ga", 0.1667, 0.8333, 0.1083], ["Ga", 0.0, 0.0, 0.1083], ["Ga", 0.1667, 0.3333, 0.1083], ["Ga", 0.3333, 0.6667, 0.1083], ["Ga", 0.3333, 0.1667, 0.1083], ["Ga", 0.5, 0.5, 0.1083], ["Ga", 0.6667, 0.8333, 0.1083], ["Ga", 0.5, 0.0, 0.1083], ["Ga", 0.6667, 0.3333, 0.1083], ["Ga", 0.8333, 0.6667, 0.1083], ["Ga", 0.8333, 0.1667, 0.1083], ["N", 0.1667, 0.6667, 0.1216], ["N", 0.3333, 1.0, 0.1216], ["N", 0.1667, 0.1667, 0.1216], ["N", 0.3333, 0.5, 0.1216], ["N", 0.5, 0.8333, 0.1216], ["N", 0.5, 0.3333, 0.1216], ["N", 0.6667, 0.6667, 0.1216], ["N", 0.8333, 1.0, 0.1216], ["N", 0.6667, 0.1667, 0.1216], ["N", 0.8333, 0.5, 0.1216], ["N", 0.0, 0.8333, 0.1216], ["N", 1.0, 0.3333, 0.1216], ["Ga", 0.1667, 0.6667, 0.1624], ["Ga", 0.3333, 1.0, 0.1624], ["Ga", 0.1667, 0.1667, 0.1624], ["Ga", 0.3333, 0.5, 0.1624], ["Ga", 0.5, 0.8333, 0.1624], ["Ga", 0.5, 0.3333, 0.1624], ["Ga", 0.6667, 0.6667, 0.1624], ["Ga", 0.8333, 1.0, 0.1624], ["Ga", 0.6667, 0.1667, 0.1624], ["Ga", 0.8333, 0.5, 0.1624], ["Ga", 0.0, 0.8333, 0.1624], ["Ga", 1.0, 0.3333, 0.1624], ["N", 0.0, 0.5, 0.1757], ["N", 0.1667, 0.8333, 0.1757], ["N", 0.0, 0.0, 0.1757], ["N", 0.1667, 0.3333, 0.1757], ["N", 0.3333, 0.6667, 0.1757], ["N", 0.3333, 0.1667, 0.1757], ["N", 0.5, 0.5, 0.1757], ["N", 0.6667, 0.8333, 0.1757], ["N", 0.5, 0.0, 0.1757], ["N", 0.6667, 0.3333, 0.1757], ["N", 0.8333, 0.6667, 0.1757], ["N", 0.8333, 0.1667, 0.1757], ["Ga", 0.0, 0.5, 0.2165], ["Ga", 0.1667, 0.8333, 0.2165], ["Ga", 0.0, 0.0, 0.2165], ["Ga", 0.1667, 0.3333, 0.2165], ["Ga", 0.3333, 0.6667, 0.2165], ["Ga", 0.3333, 0.1667, 0.2165], ["Ga", 0.5, 0.5, 0.2165], ["Ga", 0.6667, 0.8333, 0.2165], ["Ga", 0.5, 0.0, 0.2165], ["Ga", 0.6667, 0.3333, 0.2165], ["Ga", 0.8333, 0.6667, 0.2165], ["Ga", 0.8333, 0.1667, 0.2165], ["N", 0.1667, 0.6667, 0.2299], ["N", 0.3333, 1.0, 0.2299], ["N", 0.1667, 0.1667, 0.2299], ["N", 0.3333, 0.5, 0.2299], ["N", 0.5, 0.8333, 0.2299], ["N", 0.5, 0.3333, 0.2299], ["N", 0.6667, 0.6667, 0.2299], ["N", 0.8333, 1.0, 0.2299], ["N", 0.6667, 0.1667, 0.2299], ["N", 0.8333, 0.5, 0.2299], ["N", 0.0, 0.8333, 0.2299], ["N", 1.0, 0.3333, 0.2299], ["H", 0.3333, 1.0, 0.2511], ["H", 0.1667, 0.1667, 0.2511], ["H", 0.3333, 0.5, 0.2511], ["H", 0.5, 0.8333, 0.2511], ["H", 0.6667, 0.6667, 0.2511], ["H", 0.6667, 0.1667, 0.2511], ["H", 0.8333, 0.5, 0.2511], ["H", 0.0, 0.8333, 0.2511], ["H", 1.0, 0.3333, 0.2511], ["Si", 0.3792, 0.7089, 0.6951], ["Si", 0.2705, 0.0327, 0.7479], ["Si", 0.2295, 0.9083, 0.8056], ["O", 0.7729, 0.928, 0.8706], ["N", 0.3169, 0.819, 0.7991], ["O", 0.3698, 0.6907, 0.6177], ["O", 0.2917, 0.1812, 0.7368], ["O", 0.8189, 0.5384, 0.9027], ["O", 0.9893, 0.6136, 0.8589], ["O", 0.9769, 0.4854, 0.9616], ["N", 0.8103, 0.2726, 0.9131], ["O", 0.6452, 0.4103, 0.6455], ["N", 0.6311, 0.0497, 0.7048], ["Si", 0.7887, 0.1308, 0.9289], ["Si", 0.2634, 0.5352, 0.7492], ["Si", 0.1316, 0.8982, 0.9262], ["Si", 0.0722, 0.533, 0.8528], ["O", 0.9868, 0.36, 0.8496], ["O", 0.2333, 0.9254, 0.6533], ["O", 0.3621, 0.4906, 0.9054], ["Zr", 0.3514, 0.5422, 0.8655], ["N", 0.4798, 0.4937, 0.6721], ["Si", 0.6039, 0.6482, 0.6926], ["O", 0.235, 0.3805, 0.84], ["Si", 0.84, 0.8094, 0.9453], ["O", 0.8374, 0.6733, 0.9594], ["O", 0.0385, 0.9416, 0.6915], ["O", 0.3594, 0.1656, 0.623], ["Si", 0.7128, 0.6249, 0.7508], ["O", 0.8449, 0.7347, 0.8686], ["O", 0.3306, 0.6604, 0.7261], ["O", 0.1961, 0.8408, 0.9524], ["O", 0.5263, 0.0608, 0.8186], ["N", 0.5527, 0.7713, 0.6919], ["Si", 0.6229, 0.5449, 0.6479], ["Si", 0.8964, 0.8436, 0.6696], ["Zr", 0.6049, 0.8736, 0.8478], ["O", 0.2473, 0.3915, 0.6292], ["O", 0.2465, 0.0295, 0.908], ["O", 0.7576, 0.2965, 0.616], ["O", 0.6529, 0.9833, 0.9174], ["Si", 0.0614, 0.283, 0.6923], ["N", 0.4974, 0.9571, 0.8686], ["O", 0.0438, 0.1593, 0.9731], ["O", 0.7983, 0.0388, 0.745], ["O", 0.9204, 0.1236, 0.6162], ["Si", 0.0172, 0.5101, 0.7183], ["O", 0.2709, 0.9622, 0.8376], ["N", 0.732, 0.6845, 0.6692], ["O", 0.7387, 0.2612, 0.6717], ["O", 0.3752, 0.8266, 0.9161], ["Si", 0.3004, 0.6644, 0.8071], ["Zr", 0.9401, 0.9701, 0.7259], ["O", 0.8266, 0.6453, 0.6204], ["N", 0.0195, 0.9449, 0.9415], ["O", 0.4222, 0.6891, 0.8308], ["O", 0.8586, 0.4788, 0.7207], ["O", 0.1909, 0.248, 0.9294], ["O", 0.2972, 0.5887, 0.6692], ["O", 0.5536, 0.5652, 0.6202], ["O", 0.3286, 0.5964, 0.7795], ["N", 0.0828, 0.4687, 0.7475], ["Si", 0.0972, 0.3726, 0.8247], ["O", 0.3096, 0.4247, 0.7397], ["O", 0.6623, 0.4547, 0.755], ["N", 0.8319, 0.9529, 0.6863], ["O", 0.0347, 0.4129, 0.6945], ["O", 0.5764, 0.6891, 0.8711], ["O", 0.9163, 0.4993, 0.6501], ["Si", 0.9547, 0.6508, 0.6378], ["Si", 0.3491, 0.3737, 0.9256], ["Zr", 0.1731, 0.8641, 0.6987], ["O", 0.5035, 0.1017, 0.9149], ["O", 0.6267, 0.6711, 0.7721], ["Si", 0.5973, 0.1765, 0.6908], ["O", 0.0659, 0.8436, 0.8007], ["Zr", 0.9561, 0.2654, 0.7593], ["O", 0.4617, 0.9493, 0.9643], ["O", 0.5799, 0.5589, 0.7214], ["N", 0.5757, 0.281, 0.7134], ["N", 0.4504, 0.3017, 0.9169], ["Si", 0.6736, 0.9445, 0.6843], ["O", 0.031, 0.2748, 0.7974], ["O", 0.7547, 0.7675, 0.9162], ["N", 0.5605, 0.9644, 0.7647], ["O", 0.9116, 0.9327, 0.7723], ["O", 0.7688, 0.8677, 0.9665], ["O", 0.6396, 0.3459, 0.9622], ["O", 0.0516, 0.7727, 0.9043], ["Si", 0.9253, 0.6637, 0.8838], ["O", 0.9237, 0.9352, 0.6396], ["O", 0.0273, 0.2, 0.722], ["Si", 0.8764, 0.0541, 0.6492], ["Zr", 0.6957, 0.8715, 0.7753], ["O", 0.9184, 0.1018, 0.923], ["Si", 0.9857, 0.8332, 0.7717], ["Si", 0.7632, 0.3639, 0.6466], ["O", 0.2286, 0.3343, 0.6849], ["Si", 0.0461, 0.1156, 0.9403], ["N", 0.1418, 0.5478, 0.8196], ["Si", 0.4558, 0.9791, 0.7878], ["Si", 0.3388, 0.8171, 0.9488], ["O", 0.3417, 0.8207, 0.6822], ["Si", 0.4352, 0.0393, 0.8478], ["O", 0.3355, 0.983, 0.7226], ["Si", 0.3759, 0.0557, 0.6417], ["O", 0.4389, 0.1668, 0.8666], ["O", 0.3087, 0.6717, 0.9622], ["N", 0.335, 0.0343, 0.7803], ["N", 0.0946, 0.9108, 0.7437], ["O", 0.4353, 0.4202, 0.9583], ["Si", 0.7122, 0.3652, 0.736], ["O", 0.8663, 0.6745, 0.7672], ["O", 0.4308, 0.9637, 0.6226], ["Zr", 0.2824, 0.7582, 0.6414], ["N", 0.0935, 0.6858, 0.6165], ["O", 0.9821, 0.2012, 0.6648], ["O", 0.9848, 0.7526, 0.6637], ["Zr", 0.4105, 0.3527, 0.7162], ["Si", 0.4055, 0.1504, 0.8998], ["Si", 0.4817, 0.2931, 0.9515], ["O", 0.1017, 0.6693, 0.7083], ["O", 0.4717, 0.1246, 0.6683], ["O", 0.7032, 0.9994, 0.6509], ["Si", 0.3158, 0.4516, 0.6593], ["O", 0.7724, 0.1422, 0.9627], ["N", 0.7603, 0.2496, 0.7503], ["Si", 0.5129, 0.9675, 0.9041], ["O", 0.7046, 0.9286, 0.8126], ["O", 0.2033, 0.5823, 0.8744], ["Zr", 0.8238, 0.4228, 0.934], ["Si", 0.6684, 0.0761, 0.7403], ["O", 0.3625, 0.1556, 0.9661], ["O", 0.7869, 0.7677, 0.7281], ["Si", 0.7403, 0.7791, 0.883]]}, "definitions": "The barrier for holes is the channel's valence edge less the insulator's, and that for electrons is the insulator's conduction edge less the channel's. By our own rule, the glass's valence edge passes over one filled level for every 20 anions, which in oxides usually puts it 0.2 to 0.7 eV under the highest, and with nitrogen can put it further. Its conduction edge passes over up to as many empty levels that are spread over fewer than ten atoms.", "run_times": ["r²SCAN and HSE06 on the channel's crystal (4 atoms): 11 s on 16 vCPUs (Intel Xeon).", "melt, quench and vibrations of the glass with PET-MAD, 6 runs (113 atoms): 1,919 to 2,531 s each on 4 vCPUs (AMD EPYC).", "r²SCAN relaxation of the glass in the DFT code, 6 runs (113 atoms): 293 to 877 s each on 16 vCPUs (Intel Xeon).", "levels of the glass in the DFT code, once with HSE06 and twice with dielectric-dependent PBE0, 6 runs (113 atoms): 265 to 465 s each on 16 vCPUs (Intel Xeon).", "melt and quench of the insulator on the channel with PET-MAD, 10 runs (303 atoms): 1,390 to 2,240 s each on 16 vCPUs (AMD EPYC).", "r²SCAN relaxation of the stack in the DFT code, 10 runs (393 atoms): 470 to 1,534 s each on 16 vCPUs (Intel Xeon)."]}